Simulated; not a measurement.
{"formula": "Cs3NbPoS3", "space_group": "R3m", "property": "effective masses", "method": {"name": "r²SCAN+rVV10 without spin–orbit coupling or phonons, as the bare bands' conductivity masses, averaged over each edge's carriers at 300 K", "program": "The DFT code and BoltzTraP2 26.3.1"}, "notes": ["A carrier's mass is the harmonic mean over directions.", "The distance to the next band is the least at one k-point, among the states within 0.1 eV of the edge.", "Spin–orbit coupling on its heavy atoms can change the masses markedly.", "Spin–orbit coupling splits a degenerate valence top, and can make the holes' density-of-states mass lighter.", "Coordinates of k are in the reciprocal axes of the conventional cell.", "The remaining notes are on the crystal's structure and ground state.", "Nearly all the compounds of Po from which the hull is built are copies of like elements' compounds, so a missing competing phase is likelier than usual.", "Without spin–orbit coupling, the gap in r²SCAN+rVV10 of a compound of Pb, Bi or Po can be far wider than the real one, as it is in PbTe and Bi₂Te₃.", "With spin–orbit coupling a gap in r²SCAN+rVV10 is usually too narrow, so it needn't be nearer the real one than the gap without."], "caution": "Some of these results are doubtful; see the notes after them.", "structure": {"cell": {"a": 11.386, "c": 8.463}, "sites": [["Cs", "9b", 0.145, 0.855, 0], ["Nb", "3a", 0, 0, 0.6252], ["Po", "3a", 0, 0, 0.2989], ["S", "9b", 0.225, 0.775, 0.3813]], "relaxed_in": "r²SCAN+rVV10", "starting_structure": "a guess, made by putting other elements into another crystal's structure, with its cell estimated from like compounds, by learned potentials and a fit to DFT's volumes"}, "values": {"electron_mass_mₑ": 1.4, "electron_masses_by_direction_mₑ": {"in the ab plane": 1.7, "along c": 1.0}, "electron_density_of_states_mass_mₑ": 2.3, "effective_density_of_conduction_states_at_300_K_per_cm3": 8.8e+19, "conduction_bottom_at": "zone-boundary point k = (0, 1, 0.5)", "distance_to_the_next_conduction_band_eV": 0.0, "hole_mass_mₑ": 9.6, "hole_masses_by_direction_mₑ": {"in the ab plane": 8.7, "along c": 12}, "hole_density_of_states_mass_mₑ": 10, "effective_density_of_valence_states_at_300_K_per_cm3": 8.3e+20, "valence_top_at": "Γ", "distance_to_the_next_valence_band_eV": 0.0}, "ground_state": {"method": "r²SCAN+rVV10", "program": "dft", "energy_above_hull_meV_per_atom": 86, "magnetic_order": "none"}, "notes_on_the_results": {"notes": ["Two bands meet at the conduction bottom, to within 5 meV.", "Two bands meet at the valence top, to within 5 meV."], "on_the_method": {"known_error": "We have no test on bands as narrow as its holes', whose masses depend strongly on the functional, and whose real carriers often hop as small polarons."}}, "run_times": {"this_property": ["r²SCAN+rVV10 single point with band energies (8 atoms, 28 k-points, bands at 29 k-points): 26 s on 4 vCPUs (Intel Xeon).", "r²SCAN+rVV10 single point with band energies, 4 runs (8 atoms, 28 k-points): from 12 s (bands at 61 k-points) to 48 s (bands at 320 k-points) on 16 vCPUs (Intel Xeon), summing to 2.0 min.", "BoltzTraP2, band interpolation and Boltzmann transport (8 atoms, 5 bands, 228 irreducible k-points): 7 s on 4 vCPUs (Intel Xeon).", "Together these used 35 vCPU-minutes."]}}